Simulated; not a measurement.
{"formula": "Cu3GeO2(PO4)2", "space_group": "P2_1/m", "property": "Bader charges", "method": {"name": "r²SCAN, with Bader's analysis of the density", "program": "our DFT code", "known_error": "In our tests on over 100 crystals, our DFT code's and VASP's mean charges of an element differed by 0.01 e in the median, and by about 0.3 e at most, in perchlorates, where our DFT code's match a calculation with all the electrons."}, "notes": ["Sites are numbered by element in the order of the structure's list, and are given only where an element's atoms differ by 0.05 e or more.", "A Bader charge is not an oxidation state: in a salt it's usually smaller, and in an alloy it also counts how the atoms share the space.", "Our own script averages the atoms' charges, and gives any maximum of the density on a bond between two like atoms of a non-metal or metalloid to those atoms.", "The remaining notes are on the crystal's structure and ground state.", "r²SCAN can choose the wrong magnetic order, or give one to a crystal that really has none."], "caution": "The crystal's structure or ground state is in some doubt; see the notes after the results.", "values": {"mean_charges_e": {"Cu": 1.3, "Ge": 2.52, "P": 3.88, "O": -1.42}, "charges_of_unlike_sites_e": {"O1": -1.45, "O2": -1.49, "O3": -1.47, "O4": -1.45, "O5": -1.2, "O6": -1.48, "O7": -1.48}, "mean_basin_volumes_Å3": {"Cu": 10.2, "Ge": 7.6, "P": 2.7, "O": 13.6}}, "structure": {"cell": {"a": 4.665, "b": 8.295, "c": 9.607, "beta": 104.33}, "sites": [["Cu", "2a", 0, 0, 0], ["Cu", "4f", 0.0562, 0.0656, 0.3326], ["Ge", "2e", 0.313, 0.25, 0.8235], ["P", "2e", 0.5032, 0.25, 0.1323], ["P", "2e", 0.5927, 0.25, 0.5464], ["O", "2e", 0.2967, 0.25, 0.43], ["O", "2e", 0.52, 0.25, 0.6966], ["O", "2e", 0.605, 0.25, 0.9859], ["O", "2e", 0.7947, 0.25, 0.2501], ["O", "4f", 0.1129, 0.0749, 0.8271], ["O", "4f", 0.232, 0.5984, 0.4657], ["O", "4f", 0.325, 0.0978, 0.1387]], "relaxed_in": "r²SCAN", "starting_structure": "a calculated one from the Materials Project"}, "ground_state": {"method": "r²SCAN", "program": "our DFT code", "energy_above_hull_meV_per_atom": 17, "magnetic_order": "antiferromagnetic"}, "notes_on_the_results": {"notes": ["The remaining notes are on the crystal's structure and ground state.", "Without a U, the gap in r²SCAN of a compound with moments on an open d shell can be several times too narrow."]}, "run_times": {"this_property": ["Our DFT code, r²SCAN single point with Bader charges (64 atoms, 60 k-points, spin-polarised): 2.1 min on 16 vCPUs (AMD EPYC)."]}}